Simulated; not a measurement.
{"formula": "NaPd2S3", "space_group": "P-3m1", "property": "effective masses", "method": {"name": "r²SCAN without spin–orbit coupling or phonons, as the bare bands' conductivity masses, averaged over each edge's carriers at 300 K", "program": "The DFT code and BoltzTraP2 26.3.1", "known_error": "In our tests against HSE06 with spin–orbit coupling, r²SCAN's mean masses were 8% off for the electrons of 12 semiconductors and 13% off for the holes of nine, which were mostly too light."}, "notes": ["A carrier's mass is the harmonic mean over directions.", "The distance to the next band is the least at one k-point, among the states within 0.1 eV of the edge."], "structure": {"cell": {"a": 7, "c": 5.774}, "sites": [["Na", "2d", "1/3", "2/3", 0.4124], ["Pd", "1a", 0, 0, 0], ["Pd", "3e", 0.5, 0, 0], ["S", "6i", 0.1703, 0.8297, 0.7896]], "relaxed_in": "r²SCAN", "starting_structure": "a calculated one, made by putting other elements into a structure from the Materials Project or the Crystallography Open Database and relaxing it with the learned potential PET-OMat"}, "values": {"electron_mass_mₑ": 0.55, "electron_masses_by_direction_mₑ": {"in the ab plane": 0.37, "along c": 24}, "electron_density_of_states_mass_mₑ": 3.1, "effective_density_of_conduction_states_at_300_K_per_cm3": 1.3e+20, "conduction_bottom_at": "L", "distance_to_the_next_conduction_band_eV": 0.75, "hole_mass_mₑ": 2.6, "hole_masses_by_direction_mₑ": {"in the ab plane": 2.2, "along c": 4.0}, "hole_density_of_states_mass_mₑ": 11, "effective_density_of_valence_states_at_300_K_per_cm3": 9.3e+20, "valence_top_at": "K", "distance_to_the_next_valence_band_eV": 0.0}, "ground_state": {"method": "r²SCAN", "program": "dft", "energy_above_hull_meV_per_atom": 25, "magnetic_order": "none"}, "notes_on_the_results": {"notes": ["The remaining notes are on the crystal's structure and ground state.", "At its size, the gap in r²SCAN is typically 20 to 40% too narrow, by our tests, and can be under half the real one."]}, "run_times": {"this_property": ["r²SCAN single point with band energies, 2 runs (12 atoms, 48 k-points): 9 s (bands at 1 k-point) and 15 s (bands at 31 k-points) on 4 vCPUs (Intel Xeon).", "r²SCAN single point with band energies, 5 runs (12 atoms, 48 k-points): from 5 s (bands at 255 k-points) to 9 s (bands at 320 k-points) on 16 vCPUs (AMD EPYC), summing to 34 s.", "BoltzTraP2, band interpolation and Boltzmann transport (12 atoms, 8 bands, 717 irreducible k-points): 23 s on 4 vCPUs (Intel Xeon).", "Together these used 12 vCPU-minutes."]}}